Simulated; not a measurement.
{"formula": "Al2O3", "space_group": "C2/m", "property": "band gap", "method": {"name": "HSE06, without phonons or spin–orbit coupling, but for the values that name the coupling", "program": "dft"}, "notes": ["Coordinates of k are in the reciprocal axes of the conventional cell.", "The remaining notes are on the crystal's structure and ground state.", "A real form can lie above another if it is made at high pressure or temperature. DFT can also misrank two forms, as r²SCAN puts rutile above anatase, and hcp Co above bcc."], "structure": {"cell": {"a": 11.807, "b": 2.909, "c": 5.62, "beta": 104.06}, "sites": [["Al", "4i", 0.0904, 0, 0.2957], ["Al", "4i", 0.342, 0, 0.1828], ["O", "4i", 0.1606, 0, 0.6089], ["O", "4i", 0.1734, 0, 0.067], ["O", "4i", 0.4951, 0, 0.7572]], "relaxed_in": "r²SCAN", "starting_structure": "a measured one from the Crystallography Open Database"}, "values": {"band_gap_eV": 6.57, "gap_type": "indirect", "valence_top_at": "zone-boundary point k = (1, 0, −0.5)", "conduction_bottom_at": "Γ", "least_direct_gap_eV": 6.88, "least_direct_gap_at": "Γ", "band_gap_with_spin_orbit_eV": 6.57}, "measured": ["Measured: band gap 7.4 eV (θ).", "Measured on Al2O3 (hR10, R-3c): band gap 8.7 eV (ceramic, >99% purity).", "Measured on Al2O3 (α, R-3c): band gap 8.8 eV (direct).", "Measured on Al2O3 (α, R-3c): band gap 8.7 eV (single crystal)."], "ground_state": {"method": "r²SCAN", "program": "dft", "energy_above_hull_meV_per_atom": 20, "band_gap_eV": 5.55, "magnetic_order": "none"}, "notes_on_the_results": {"notes": ["Spin–orbit coupling doesn't change the gap in r²SCAN on this structure, and so is taken not to change HSE06's.", "The remaining notes are on the crystal's structure and ground state.", "The crystal lies 20 meV per atom above another structure of this formula, a measured one (COD 2300448) in space group R-3c."], "on_the_method": {"known_error": "In our tests on 19 crystals other than halides to which it gave over 6 eV, HSE06 missed the measured gap, mostly an edge of absorption, by 0.65 eV on average, and was usually too narrow."}}, "run_times": {"this_property": ["HSE06 single point with band energies (10 atoms, 80 k-points, bands at 2 k-points): 20 s on 16 vCPUs (AMD EPYC).", "r²SCAN+SOC single point with band energies (10 atoms, 96 k-points, with a search for the band edges): 27 s on 16 vCPUs (AMD EPYC).", "Together these used 13 vCPU-minutes.", "Of these, the runs added for a study of the band edges with spin–orbit coupling used 7.2 vCPU-minutes."]}}